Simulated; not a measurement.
{"subject": "Segregation of Ti in place of Si to the coincidence interface of Si-terminated NiSi2(111) with O-terminated α-quartz SiO2(0001)", "series": ["Guests in place of Si at the coincidence interface of Si-terminated NiSi2(111) with O-terminated α-quartz SiO2(0001), in which the guest changes", "Ti in place of Si at the interfaces of NiSi2 (fluorite), in which the other material or the faces that meet changes"], "method": "Plane-wave PAW r²SCAN, at a cutoff of 540 eV, with no spin–orbit coupling, zero-point energy or entropy. The periodic cell has 179 sites and one guest for every 0.88 nm² of the interface, 10.1 Å from its images. Its size is fixed, and its second interface, whose atoms are held, is 16.6 Å away across the NiSi2. The learned potential PET-MAD proposed forms at the interface from 77 starts. r²SCAN relaxed 8 of those forms, mostly the likeliest to be lowest. The perfect crystal, in a cell of 96 sites, was searched likewise. Throughout, the perfect crystal included, the guest replaces one Si atom. It may prefer another sort of site, which isn't compared here. A guest beside a vacancy wasn't tried, and a large one may lie lower there. Nor was it tried on the sites of the SiO2 or inside that, where it may lie lower. Relaxations ran to 0.015 eV/Å, looser than the program's default, on 4 k-points with a Gaussian smearing of 0.25 eV. Each energy is a single point on 24 k-points, at a smearing of 0.15 eV, with a search for lower electronic states, extrapolated to no smearing. In those the program solves a few k-points and interpolates to the rest, which isn't its default, and the search's trials take a coarser mesh. The other cells' meshes are about as dense. The other methods are such single points on r²SCAN's lowest structures, scaled to their own volume of NiSi2: PBEsol (510 eV, lengths × 1.0007) and RPBE (510 eV, lengths × 1.0174). Neighbours are an element's atoms up to 1.25 times as far as its nearest. A segregation energy is a form's energy less that of the guest's lowest form in the perfect crystal, so a negative one means that the interface binds it. Whether the guest would dissolve or precipitate isn't tested.", "known_errors": "In our tests on 6 cases at interfaces, twice the area moved the lowest segregation energy by 0.04 eV on average (8% of the mean size, and at most 0.11 eV), and the change in the work of separation by 0.07 eV on average (8% of the mean size, and at most 0.18 eV). Harder searches on other potentials found a form over 0.05 eV lower, in the bulk or at the interface, in none of 20 random cases, and on the faces in 4 of 20. None of those tests had a compound wire or SiO2. ", "lab_check": "Too few measurements could be compared to pass or fail our segregation energies at interfaces. Against the only one, a loosely measured enthalpy at Al's interface with Al₂O₃, r²SCAN bound the guest too weakly, by 57% of the measured size.", "clean_interface": {"method": "r²SCAN", "surface_cells_of_wire_and_partner": [7, 4], "angle_between_their_shortest_lattice_vectors_deg": 19.1, "wire_strain_percent": 0, "partner_principal_strains_percent": [2.4, 2.4], "wire_thickness_A": 16.6, "partner_thickness_A": 10.9, "wire_atoms_in_a_full_layer": 21, "wire_atoms_added_at_the_interface": 6, "wires_outer_layers": [{"atoms": 27, "spacing_from_the_partners_first_layer_A": 3.17}], "pairs_across_the_interface": {"Ni-O": {"shortest_A": 3.16}, "Ni-Si": {"shortest_A": 3.82}, "Si-O": {"shortest_A": 1.61, "within_2.12_A": {"pairs_per_nm2": 9.1, "mean_A": 1.64}}, "Si-Si": {"shortest_A": 3.04}}, "a_layer_of_the_wire": "It has 3 planes, over which its values are means. The outermost plane is 1.77 Å from the partner's first layer.", "work_of_separation_J_m2": 5.64, "parted_face": "The faces keep the interface's own arrangement or number of atoms, so they aren't both perfect.", "work_of_adhesion_against_a_perfect_face_J_m2": 4.92, "work_of_parting_one_layer_within_the_wire_J_m2": 2.64, "bonds_that_the_partners_bare_face_formed_A": {"O-O": [1.61, 1.61, 1.61, 1.62]}, "partner": "Every layer of it has distorted, by 0.22 to 0.83 Å.", "found_by": "learned potentials' searches over translations and the number of the wire's formula units, with the lowest forms relaxed in r²SCAN. The orientation and termination were chosen, and the interface was kept sharp.", "antisites": "The clean interface already has Ni on a site of the crystal's Si (4.9 Å from the plane). Sites here are named by their atoms in the clean cell. So a guest or vacancy in such an atom's place is really on the other sublattice, and its binding includes that antisite's removal, while the other element in its place restores the crystal's order."}, "in_the_perfect_crystal": [{"form": "in place of Si", "r²SCAN": {"site_without_the_guest": {"neighbours": "4 Ni at a mean 2.33 Å and 6 Si at a mean 2.69 Å", "Voronoi_volume_A3": 14.0}, "guest_to_neighbours_A": {"Ni": [2.42, 2.42, 2.42, 2.42], "Si": [2.69, 2.69, 2.69, 2.69, 2.7, 2.7]}, "guest_Voronoi_volume_A3": 14.6, "largest_move_of_the_host_A": 0.09, "guest_Bader_charge_e": 1.42, "guest_Hirshfeld_moment_muB": 0.0}, "PBEsol": {"guest_Hirshfeld_moment_muB": 0.0}, "RPBE": {"guest_Hirshfeld_moment_muB": 0.0}}], "at_the_interface": [{"form": "in place of Si, on the plane (the tightest site)", "such_places_per_nm2": 1.14, "r²SCAN": {"site_without_the_guest": {"neighbours": "2 O at a mean 1.65 Å and 2 Ni at a mean 2.27 Å", "Voronoi_volume_A3": 12.2}, "guest_off_that_site_A": 0.42, "guest_to_neighbours_A": {"O": [1.8, 1.81]}, "guest_Voronoi_volume_A3": 14.6, "largest_move_of_the_host_A": 0.36, "guest_Bader_charge_e": 1.86, "guest_Hirshfeld_moment_muB": 0.0, "segregation_energy_eV": -0.42}, "PBEsol": {"guest_Hirshfeld_moment_muB": 0.0}, "RPBE": {"guest_Hirshfeld_moment_muB": 0.0}}, {"form": "in place of Si, on the plane", "such_places_per_nm2": 1.14, "r²SCAN": {"site_without_the_guest": {"neighbours": "2 O at a mean 1.65 Å", "Voronoi_volume_A3": 13.2}, "guest_to_neighbours_A": {"O": [1.81, 1.83]}, "guest_Voronoi_volume_A3": 14.8, "largest_move_of_the_host_A": 0.27, "guest_Bader_charge_e": 1.81, "guest_Hirshfeld_moment_muB": 0.0, "segregation_energy_eV": -0.38}}, {"form": "off its site, 0.3 Å from the plane, with one Si site left empty 1.5 Å away", "such_places_per_nm2": 1.14, "r²SCAN": {"site_without_the_guest": {"neighbours": "2 O at a mean 1.63 Å and 1 Ni at a mean 2.24 Å", "Voronoi_volume_A3": 13.0}, "guest_off_that_site_A": 1.52, "guest_to_neighbours_A": {"O": [1.79, 1.83]}, "guest_Voronoi_volume_A3": 15.2, "largest_move_of_the_host_A": 0.75, "guest_Bader_charge_e": 1.82, "guest_Hirshfeld_moment_muB": 0.0, "segregation_energy_eV": -0.37}}, {"form": "in place of Si, on the plane", "such_places_per_nm2": 1.14, "r²SCAN": {"site_without_the_guest": {"neighbours": "2 O at a mean 1.63 Å", "Voronoi_volume_A3": 13.6}, "guest_off_that_site_A": 0.73, "guest_to_neighbours_A": {"O": [1.77, 1.8]}, "guest_Voronoi_volume_A3": 15.1, "largest_move_of_the_host_A": 0.71, "guest_Bader_charge_e": 1.87, "guest_Hirshfeld_moment_muB": 0.0, "segregation_energy_eV": -0.04}}, {"form": "in place of Si, 3.5 Å from the plane", "such_places_per_nm2": 1.14, "r²SCAN": {"site_without_the_guest": {"neighbours": "4 Ni at a mean 2.33 Å and 6 Si at a mean 2.68 Å", "Voronoi_volume_A3": 14.0}, "guest_to_neighbours_A": {"Ni": [2.37, 2.4, 2.42, 2.48], "Si": [2.59, 2.63, 2.64, 2.71, 2.74, 2.75]}, "guest_Voronoi_volume_A3": 14.4, "largest_move_of_the_host_A": 0.1, "guest_Bader_charge_e": 1.45, "guest_Hirshfeld_moment_muB": 0.0, "segregation_energy_eV": -0.03}}, {"form": "in place of Si, 1.4 Å from the plane", "such_places_per_nm2": 1.14, "r²SCAN": {"site_without_the_guest": {"neighbours": "4 Ni at a mean 2.31 Å and 4 Si at a mean 2.69 Å", "Voronoi_volume_A3": 15.9}, "guest_off_that_site_A": 0.79, "guest_to_neighbours_A": {"O": [2.24, 2.75], "Ni": [2.45, 2.54, 2.58, 2.81], "Si": [2.74, 2.74, 3.09, 3.15, 3.26, 3.34]}, "guest_Voronoi_volume_A3": 16.0, "largest_move_of_the_host_A": 0.44, "guest_Bader_charge_e": 1.5, "guest_Hirshfeld_moment_muB": 0.58, "segregation_energy_eV": 0.31}}, {"form": "off its site, 0.9 Å from the plane, with one Si site (the roomiest) left empty 2.7 Å away", "such_places_per_nm2": 1.14, "r²SCAN": {"site_without_the_guest": {"neighbours": "3 Ni at a mean 2.28 Å and 3 Si at a mean 2.64 Å", "Voronoi_volume_A3": 21.5}, "guest_off_that_site_A": 2.69, "guest_to_neighbours_A": {"O": [2.33, 2.58], "Si": [2.46, 2.57, 2.64, 2.67, 2.73, 2.75], "Ni": [2.64, 2.84, 2.95]}, "guest_Voronoi_volume_A3": 17.0, "largest_move_of_the_host_A": 0.27, "guest_Bader_charge_e": 1.37, "guest_Hirshfeld_moment_muB": 0.0, "segregation_energy_eV": 1.21}}], "lowest_form": {"segregation_energy_eV": {"r²SCAN": -0.42, "PBEsol": -0.4, "RPBE": -0.55}, "agreement": "The methods agree on the sign. In r²SCAN, PBEsol and RPBE the interface binds the guest. They span 0.15 eV, or 27% of the largest."}, "cohesion": {"method": "The cell is parted between its two materials by 13 Å of vacuum, with a dipole correction, and relaxed. The change in the work of separation is the guest's energy on the faces less that in its lowest form at the interface (Rice and Wang's measure), so a positive one strengthens it and a negative one embrittles it. This is ideal brittle parting, with no plasticity, and it matters only as far as the guest gathers there. r²SCAN relaxed 5 of the potential's forms on the faces. The two materials stay joined at the cell's second interface.", "lab_check": "This sort missed its lab check, of the sign of a guest's effect on adhesion. With the guest in the lowest form that counted on either face, r²SCAN (in some cases r²SCAN+rVV10) had the right sign in 12 of 13 cases where it lowers a measured adhesion, and in 6 of 11 where it raises one (3 of 11 before we found values on oxides' faces unsound, and stopped counting them). With the guest kept on the wire's face those were 9 of 13 and 9 of 11. Most of the measurements are loose, and a bare face can be far more reactive than a real one.", "doubts": ["The bare oxygen-rich face is far more reactive than a real one, and the lowest way of pairing its oxygens wasn't searched for."], "with_the_guest_on_the_face_of_the_wire": {"form": "in place of Si, 0.7 Å beneath the outermost plane of the face of NiSi2, though open to the vacuum", "r²SCAN": {"site_without_the_guest": {"neighbours": "4 Si at a mean 2.41 Å and 1 Ni at a mean 2.61 Å"}, "guest_off_that_site_A": 1.1, "guest_to_neighbours_A": {"Si": [2.47, 2.53, 2.55, 2.57, 2.59, 2.72], "Ni": [2.78, 2.82, 2.85]}, "largest_move_of_the_host_A": 0.86, "guest_Bader_charge_e": 1.31, "guest_Hirshfeld_moment_muB": 0.0, "change_in_work_function_eV": -0.11, "segregation_energy_eV": -0.77}, "PBEsol": {"guest_Hirshfeld_moment_muB": 0.0}, "RPBE": {"guest_Hirshfeld_moment_muB": 0.0}, "change_in_work_of_separation_eV_per_guest": {"r²SCAN": -0.35, "PBEsol": -0.43, "RPBE": -0.07}, "at_this_coverage": {"r²SCAN": {"J_m2": -0.06, "percent_of_the_clean_work": -1.1}}, "agreement": "The methods agree on the sign. In r²SCAN, PBEsol and RPBE it lowers the work of this parting, which may not be the easiest. They span 0.36 eV, or 84% of the largest."}, "with_the_guest_on_the_face_of_the_other_material": "No value is given. That parting may be the easier one.", "notes_on_the_results": {"doubts": ["The clean NiSi2 parts more easily within itself, so this isn't where the joint would break, and its own atoms may also gain by staying on the other face."]}}, "structure": {"about": "The lowest form at the interface, relaxed in r²SCAN, in Å, from the guest outwards. The interface is normal to z.", "cell": [[9.52, 3.298, 0.0], [-7.616, 6.596, 0.0], [-0.195, -0.336, 27.53]], "atoms": "Ti 0.00 0.00 0.00; O -1.43 0.64 0.89; O 1.30 -0.46 1.16; Ni 0.18 -0.16 -2.49; Ni 0.06 -2.38 -1.23; Si 0.18 2.06 -1.77; Si -1.81 -1.22 -1.91; Si 2.10 -1.23 -1.87; Si 1.96 -1.64 2.07; Si -2.08 1.73 1.89; O 0.81 -2.36 2.94; O -1.08 2.07 3.11; Si -1.58 0.95 -3.47; Si -0.31 -3.92 0.33; O 1.37 2.82 2.54; Si 1.93 0.92 -3.47; O -2.41 3.11 1.10; O 2.65 -2.86 1.24; O -1.85 -2.21 2.97; Si 4.07 -0.76 -0.53; O -3.60 -2.00 1.00; Si 0.11 -2.17 -3.64; O 3.08 -0.86 2.93; O -3.47 1.14 2.45; Si 0.37 2.38 3.72; O 3.55 2.35 1.27; Ni -3.59 -0.02 -2.68; O -1.78 -3.98 1.04; Ni -1.70 3.16 -2.75; Si -2.77 -3.05 1.93; Si -0.51 -2.42 3.87; Ni 2.08 3.14 -2.69; Si -3.67 2.23 -1.84; Si 4.45 1.43 0.29; O 0.90 1.04 4.49; Ni -1.77 -3.38 -2.81; Ni 1.98 -3.35 -2.79; Ni 3.94 -0.12 -2.81; Si 4.03 2.11 -1.95; Si 3.92 -3.02 0.19; Ni 0.13 -0.12 -4.99; Si 0.11 -4.55 -2.07; O -0.42 -1.24 4.96; Si 0.18 4.25 -3.42; Si -3.67 -2.25 -3.41; Si 0.18 0.11 5.61; Si 3.97 -2.36 -3.44; Si 4.45 -0.64 3.74; Si -4.41 1.10 3.75; O 0.25 3.60 4.76; O -0.56 -3.87 4.56; O -3.87 -0.06 4.73; Si -3.65 -0.08 -4.95; Si -1.80 3.20 -5.01; Ni -1.89 1.07 -5.82; Si 2.05 3.20 -4.96; Ni 2.15 1.09 -5.81; Si 5.89 -1.22 -2.02; Si -1.76 -3.44 -5.05; O 4.53 0.84 4.38; O -1.05 0.95 6.21; O 5.72 -0.74 2.72; Si 2.03 -3.39 -5.03; Ni 0.12 -2.45 -5.91; Si 3.96 -0.07 -5.04; Si -5.53 1.02 -3.33; Si 0.13 1.97 -6.44; Si -1.67 -1.12 -6.45; O -4.38 2.53 4.51; O -5.93 0.76 3.29; Si 1.92 -1.12 -6.45; O 4.47 -1.75 4.89; O 1.22 -0.31 6.77; Si -6.78 0.22 2.03; Ni 0.12 4.23 -5.78; Ni -3.62 -2.27 -5.76; Si -4.45 -1.38 5.46; O -7.08 1.48 1.06; Ni 3.91 -2.26 -5.79; O -3.23 -1.98 6.34; Si 3.75 -3.01 5.62; O 2.46 -2.59 6.50; O -2.73 2.97 6.56; Si -1.81 1.87 7.28; O 3.78 2.34 6.32; Si -3.72 2.15 -6.53; Si 4.01 2.14 -6.51; Si 1.75 -1.61 7.58; Ni -5.56 1.00 -5.73; Si -1.80 1.03 -8.09; Si 2.04 1.03 -8.09; Si 0.12 -2.27 -8.15; Si -3.00 -3.29 7.28; O -0.71 2.67 8.15; O 1.94 2.30 8.08; O -2.80 0.90 8.11; O 0.50 -2.32 8.33; Si 5.85 -1.20 -6.49; Ni 0.12 2.10 -8.86; Ni -1.79 -1.15 -8.86; Si -3.66 -2.25 -8.06; Si 0.13 4.28 -8.07; Ni 2.02 -1.16 -8.87; Si 3.91 -2.25 -8.07; O 2.80 -1.22 8.74; O -1.98 -3.10 8.51; O 5.04 -0.32 7.84; Si 0.66 2.64 9.01; Si 0.12 -0.08 -9.64; O 7.15 -1.17 6.39; Si -0.71 -2.59 9.35; Si -6.58 0.01 7.28; Ni -3.71 2.15 -8.86; Si -5.58 1.02 -8.06; O -5.52 0.87 8.17; Ni 3.95 2.14 -8.85; Si -4.13 0.80 9.01; O -7.48 1.11 6.49; Si 4.17 -0.51 9.19; Si -7.49 2.01 -6.53; Si 8.42 -1.73 5.56; Si -1.79 3.24 -9.59; Si -3.69 -0.05 -9.63; Si -1.78 -3.37 -9.59; O -1.27 -1.30 10.17; Si 2.03 3.22 -9.61; O 0.38 1.61 10.23; Si 3.95 -0.06 -9.59; Si 2.01 -3.37 -9.65; O 1.07 4.09 9.62; O -4.07 -0.61 9.78; Ni 5.85 -1.17 -8.80; O 3.73 0.84 9.98; O -4.08 2.02 10.08; O -0.24 -3.60 10.57; Si 0.11 2.13 -11.20; Si -1.81 -1.14 -11.20; O 5.10 -1.45 10.14; Si 2.03 -1.17 -11.21; Ni -7.49 2.10 -8.85; Si -1.95 -1.31 11.69; Si -0.10 1.82 11.80; Ni 0.12 -0.08 -11.97; Si -3.70 2.15 -11.20; Si 0.11 -4.46 -11.18; Si 3.93 2.16 -11.18; Si -5.04 -1.32 10.94; Si 1.85 -1.43 11.94; Ni -1.79 -3.34 -11.87; Ni -1.79 3.26 -11.90; Ni -3.72 -0.03 -11.93; Ni 2.01 3.26 -11.90; Si -3.96 1.87 11.72; Ni 3.96 -0.05 -11.88; Ni 2.01 -3.39 -11.97; Si 5.84 -1.15 -11.15; Ni -2.04 0.80 12.60; Ni -0.09 -2.58 12.55; Si 2.06 1.08 -12.64; Ni 1.76 0.70 12.72; Si -1.80 1.07 -12.70; Si 0.10 -2.30 -12.76; Si 5.56 -1.42 11.73; Si -0.15 -0.38 13.18; Ni -0.13 4.08 12.54; Ni -3.82 -2.49 12.52; Ni 3.67 -2.58 12.65; Si 3.92 -2.24 -12.67; Si -3.67 -2.23 -12.75; Si 0.11 4.37 -12.74; Si -2.01 2.98 13.16; Si 1.75 2.90 13.22; Ni -5.92 0.59 12.31; Si -7.94 1.38 11.08; Si 3.76 -0.32 13.22; Si -3.95 -0.31 13.20; Si 1.76 -3.79 13.14; Si -1.99 -3.65 13.24; Si -5.64 1.02 -12.88"}, "run_times": ["relaxations with the learned potential PET-MAD, which propose the guest's sites, 3 runs (96 to 179 atoms): 50 to 1,285 s each on 16 vCPUs (AMD EPYC).", "r²SCAN relaxation, 16 runs (96 to 179 atoms): 95 to 945 s each on 8 vCPUs (AMD EPYC, AMD EPYC 9755, Intel Xeon, Intel Xeon 6975P-C, Intel Xeon Platinum 8488C).", "r²SCAN single point, with a search for lower electronic states, in the DFT code, 2 runs (96 atoms): 448 to 524 s each on 8 vCPUs (AMD EPYC).", "PBEsol stresses of the perfect crystal, for its lattice, in the DFT code (3 atoms): 6 s on 16 vCPUs (AMD EPYC).", "PBEsol single point, with a search for lower electronic states, in the DFT code, 2 runs (96 atoms): 288 to 474 s each on 8 vCPUs (AMD EPYC 9755, Intel Xeon).", "RPBE stresses of the perfect crystal, for its lattice, in the DFT code (3 atoms): 6 s on 16 vCPUs (AMD EPYC).", "RPBE single point, with a search for lower electronic states, in the DFT code, 2 runs (96 atoms): 335 to 368 s each on 8 vCPUs (AMD EPYC 9755, Intel Xeon).", "r²SCAN single point, with a search for lower electronic states, in the DFT code, 2 runs (179 atoms): 793 to 3,480 s each on 16 vCPUs (Intel Xeon).", "r²SCAN single point, with a search for lower electronic states, in the DFT code, 11 runs (179 atoms): 47 to 85 s each on one H100.", "PBEsol single point, with a search for lower electronic states, in the DFT code, 3 runs (179 atoms): 37 to 56 s each on one H100.", "PBEsol single point, with a search for lower electronic states, in the DFT code, 2 runs (179 atoms): 385 to 404 s each on 16 vCPUs (AMD EPYC).", "RPBE single point, with a search for lower electronic states, in the DFT code, 3 runs (179 atoms): 30 to 44 s each on one H100.", "RPBE single point, with a search for lower electronic states, in the DFT code, 2 runs (179 atoms): 394 to 550 s each on 16 vCPUs (Intel Xeon).", "r²SCAN relaxation (179 atoms): 273 s on 16 vCPUs (AMD EPYC).", "r²SCAN relaxation, 10 runs (179 atoms): 17 to 30 s each on one H100."]}